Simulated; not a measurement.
{"formula": "Pd2Sc2O7", "space_group": "Fd-3m", "property": "Bader charges", "method": {"name": "r²SCAN, with Bader's analysis of the density", "program": "our DFT code", "known_error": "In our tests on over 100 crystals, our DFT code's and VASP's mean charges of an element differed by 0.01 e in the median, and by about 0.3 e at most, in perchlorates, where our DFT code's match a calculation with all the electrons."}, "notes": ["Sites are numbered by element in the order of the structure's list, and are given only where an element's atoms differ by 0.05 e or more.", "A Bader charge is not an oxidation state: in a salt it's usually smaller, and in an alloy it also counts how the atoms share the space.", "Our own script averages the atoms' charges, and gives any maximum of the density on a bond between two like atoms of a non-metal or metalloid to those atoms.", "The remaining notes are on the crystal's structure and ground state.", "In our tests on compounds of Rh, Ir, Pd, Pt or Au with oxygen or a halogen, the gap in r²SCAN was typically 30 to 50% narrower than HSE06's, which may itself be too wide."], "values": {"mean_charges_e": {"Pd": 1.53, "Sc": 2.15, "O": -1.05}, "charges_of_unlike_sites_e": {"O1": -1.36, "O2": -1.0}, "mean_basin_volumes_Å3": {"Pd": 11.2, "Sc": 8.5, "O": 11.2}}, "structure": {"origin_choice": 2, "cell": {"a": 9.809}, "sites": [["Pd", "16c", 0, 0, 0], ["Sc", "16d", 0.5, 0.5, 0.5], ["O", "8b", 0.375, 0.375, 0.375], ["O", "48f", 0.3468, 0.125, 0.125]], "relaxed_in": "r²SCAN", "starting_structure": "a calculated one from the Alexandria database"}, "ground_state": {"method": "r²SCAN", "program": "our DFT code", "energy_above_hull_meV_per_atom": 0, "magnetic_order": "none"}, "run_times": {"this_property": ["Our DFT code, r²SCAN single point with Bader charges (22 atoms, 6×6×6 k-mesh): 15 s on 4 vCPUs (AMD EPYC)."]}}